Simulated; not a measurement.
{"what": "Modifying a surface, as before an etch: added HF, on bare Ge(100), with buckled dimers (p(2×2))", "coverage": "8 HF molecules in the cell, which is 6.3 per nm², or 1 for each (1×1) cell of the unreconstructed face", "series": "The coverage changes, through 1, 2, 4, 6 and 8 in the cell.", "method": "Plane-wave PAW DFT in our DFT code, with a smooth cutoff centred on 570 eV, a Γ-centred 3×3 mesh, a dipole correction, and Gaussian smearing of 0.02 eV, extrapolated to zero. Slabs and gases were relaxed in r²SCAN+rVV10. RPBE, rev-vdW-DF2 and HSE06 are single points on the r²SCAN+rVV10 structures and lattice, and of those only rev-vdW-DF2 has dispersion. The cell keeps the untreated lattice, so a modified layer can be strained. Energies have no zero-point, thermal or spin–orbit terms, and none is a barrier. Each slab's energy had a search for lower electronic states, spin-polarised ones included (a lighter one in HSE06). Each gas is the lowest of a few shapes, in each functional's own lowest spin, which needn't be the measured ground state.", "starting_surface": "Ge₅₆H₁₆, over 128.0 Å². The slab was cut from the bulk crystal, with 7 atomic layers and an H-capped back. The lowest 2 layers and their H are held. The p(2×2) buckling stands in for the real face's closely related c(4×2).", "search": "Basin hopping with short anneals, on the learned potentials PET-MAD-XS and PET-MAD-S (1.6), which have no spin, tried 19,600 structures, with the added atoms on the surface, in its bonds and beneath it. From the lowest, 400 more were tried on another learned potential. The lowest structures on like materials and with other added elements were also tried here, first on a learned potential. The surface's own atoms could move, but none was added or lost. A structure didn't count if a molecule had come off (but for a hydride that hydrogen bonds hold), if two like added atoms had bonded, if one lay among the held atoms, or if it stood over 6 Å above the starting top. DFT calculated 20 of them and relaxed 16, with PET-MAD-S choosing the optimiser's steps. The lowest in this cell needn't be the real surface's form, nor one that it can reach.", "known_errors": "This kind's check against measurements passed for structures, and missed for energies and levels. In r²SCAN+rVV10, 25 bond lengths of adatoms on metals, Si and Ge were off by a mean 1.3% (0.03 Å), and the commonest site was right in all 30 layers, though for I on Ni(100) the lowest structure was a rebuilt one, and not the measured overlayer. It overbound H, O, Cl and I on metals by a mean 12% of the bond to the free atom (0.41 eV in 14 cases, against a mark of 8%), and by 28% in the four with a halogen. On those 14, rev-vdW-DF2 erred by 12% and RPBE by 5%. They take the lowest calculated coverage, which can be below the measured one. In r²SCAN+rVV10, eight changes of a work function, ionisation energy or electron affinity were off by a mean 38% (0.51 eV, against a mark of 25%), and 11 of 12 measured signs were right. The largest error was 87% (2.6 eV), for O on diamond, where the search found a rebuilt layer that the real surface needn't have. No binding energy was checked on a semiconductor. Against nine measured enthalpies of reactions among main-group gases, the bare electronic energies were off by a mean 2% (0.16 eV) in r²SCAN+rVV10, 8% in RPBE, 5% in rev-vdW-DF2 and 2% in HSE06. Against four of tungsten's fluorides, which also lack spin–orbit coupling, r²SCAN+rVV10 overbound by a mean 7% (0.9 eV). Removal energies haven't been checked against measurements, and aren't etch rates. They can jump by several eV between coverages, with how well the hole heals. Of about 1,600 whose remaining atoms another calculation also reached, a fifth were over 10% lower with the rest in its lowest known form. RPBE's removal energies can be far below the others'. In one test each on Si, TiN and HfO₂, relaxing the slabs in RPBE at its own volume raised them by 1, 5 and 19% (up to 0.65 eV), which closed under a fifth of that difference. A second search, twice as hard and from another seed, ended over 0.05 eV a cell above or below the first in 3 of 78 plain overlayers, and in 33 of 76 rebuilt layers. Those 33 differed by a median 3% of the mean reaction energy (0.04 eV), and four by over 10%. On the same structures and one k-point, VASP differed from our DFT code by a mean 0.7% in both 173 reaction energies (0.01 eV) and 100 removal energies (0.03 eV). Lower structures can still have been missed. A rebuilt layer's shift of levels depends on the structure that its search ended in, which all the methods share. In 76 such layers a second search moved it by a mean 22% (0.24 eV) in r²SCAN+rVV10, and by up to 2 eV, with a change of sign. It moved 78 plain overlayers' shifts by a mean 4%, and seven of those by 0.05 to 0.5 eV.", "lowest_structure_in_r²SCAN+rVV10": "Back bonds broken in the cell: 1. Added atoms that lie beneath a neighbour, other than H on N, O or a halogen: 0. Still whole: 3 of the 8 HF.", "reaction_energies_eV (negative is downhill)": [{"reaction": "HF(g) → HF(surface, split or whole)", "mean_from_the_starting_surface": {"r²SCAN+rVV10": -1.17, "RPBE": -0.64, "rev-vdW-DF2": -0.9, "HSE06": -0.94}, "methods_on_its_sign": "they agree", "mean_from_6_to_8_in_the_cell": {"r²SCAN+rVV10": -0.42, "RPBE": -0.43, "rev-vdW-DF2": -0.44, "HSE06": -0.41}}], "taking_off_an_atom": {"about": "The energy to take one atom of the surface into the gas, alone or with ligands from within 5 Å. PET-MAD-S ranked up to 12 unlike atoms that have enough within that reach, mostly with only their own and the nearest others, and DFT relaxed what the easiest of those left behind. That had no further search, so each value is an upper bound on its reaction's energy in this cell. A lone atom was taken from a modified site. Bonds and moves are net changes, since a like atom can drop into the hole. Only these products were tried.", "from_this_surface": [{"leaves_as": "GeF₂(g)", "its_unpaired_electrons_in_r²SCAN+rVV10": 0, "energy_eV": {"r²SCAN+rVV10": 2.5, "RPBE": 0.93, "rev-vdW-DF2": 1.67, "HSE06": 2.06}, "methods_on_the_sign": "they agree", "bonds_cut": {"Ge–Ge": 2}, "its_ligands": "It had 2 of its 2 ligands already.", "atoms_tried": 11, "largest_move_of_the_rest_Å": 1.13}, {"leaves_as": "GeF₄(g)", "its_unpaired_electrons_in_r²SCAN+rVV10": 0, "energy_eV": {"r²SCAN+rVV10": 2.86, "RPBE": 1.82, "rev-vdW-DF2": 2.66, "HSE06": 2.45}, "methods_on_the_sign": "they agree", "bonds_cut": {"Ge–F": 1, "Ge–Ge": 2, "F–H": 1}, "net_bonds_gained_by_the_rest": {"Ge–H": 1}, "its_ligands": "It had 2 of its 4 ligands, and took 2 from other atoms.", "atoms_tried": 6, "largest_move_of_the_rest_Å": 4.16}], "from_the_starting_surface": [{"leaves_as": "Ge(g)", "its_unpaired_electrons_in_r²SCAN+rVV10": 2, "energy_eV": {"r²SCAN+rVV10": 5.17, "RPBE": 4.04, "rev-vdW-DF2": 4.58, "HSE06": 4.93}, "methods_on_the_sign": "they agree", "bonds_cut": {"Ge–Ge": 3}, "atoms_tried": 4, "largest_move_of_the_rest_Å": 0.74}]}, "the_modified_layer": {"about": "All in r²SCAN+rVV10, as means over each group. For the surface's own atoms, two numbers are the values before and after the modification. Bonds are judged by distance. A back bond joins two of the starting surface's atoms, other than H and terminal groups, and counts as broken once it's 25% longer or another atom has gone into it. ICOHP (more negative for a stronger covalent bond, and not a bond energy) and the bond order ICOBI come from our DFT code's own, still provisional projection, and compare only between bonds of the same elements. Bader's charges are left out where their basins are in doubt. Löwdin's depend on the projection, and show only trends.", "added_atoms": [{"atoms": "5 F, bonded to 1 Ge", "height_over_those_Å": 1.14, "Bader_charge_e": -0.74, "Löwdin_charge_e": -0.48, "F–Ge": {"length_Å": 1.767, "range_Å": [1.73, 1.81], "ICOHP_eV": -6.56, "ICOBI": 0.63}}, {"atoms": "3 F, bonded to 1 H", "height_over_those_Å": -0.08, "Bader_charge_e": -0.78, "Löwdin_charge_e": -0.45, "F–H": {"length_Å": 0.962, "ICOHP_eV": -8.84, "ICOBI": 0.61}}, {"atoms": "5 H, bonded to 1 Ge", "height_over_those_Å": 1.43, "Bader_charge_e": -0.27, "Löwdin_charge_e": 0.01, "H–Ge": {"length_Å": 1.53, "ICOHP_eV": -6.15, "ICOBI": 0.93}}, {"atoms": "3 H, bonded to 1 F", "height_over_those_Å": 0.08, "Bader_charge_e": 0.76, "Löwdin_charge_e": 0.48, "H–F": {"length_Å": 0.962, "ICOHP_eV": -8.84, "ICOBI": 0.61}}], "lowest_and_highest_added_atom_over_the_starting_top_Å": [-0.32, 2.84], "mean_distance_to_the_nearest_like_added_atom_Å": {"H": 2.85, "F": 2.54}, "the_surface's_atoms": [{"atoms": "1 Ge, bonded to 1 F of the added atoms", "rise_Å": 0.3, "Bader_charge_e": [0.03, 0.64], "change_of_Löwdin_charge_e": 0.37, "back_bonds_an_atom": {"before": 3.0, "kept": 3.0}, "kept_back_bonds": {"to": "Ge", "length_Å": [2.471, 2.461], "ICOHP_eV": [-5.13, -5.19], "ICOBI": [0.933, 0.862]}}, {"atoms": "2 Ge, bonded to 2 F of the added atoms", "rise_Å": -0.04, "Bader_charge_e": [0.07, 1.26], "change_of_Löwdin_charge_e": 0.99, "back_bonds_an_atom": {"before": 3.0, "kept": 2.0, "broken": 1.0}, "kept_back_bonds": {"to": "Ge", "length_Å": [2.484, 2.437], "ICOHP_eV": [-4.96, -5.48], "ICOBI": [0.89, 0.845]}}, {"atoms": "5 Ge, bonded to 1 H of the added atoms", "rise_Å": -0.04, "Bader_charge_e": [0.07, 0.35], "change_of_Löwdin_charge_e": 0.1, "back_bonds_an_atom": {"before": 3.0, "kept": 3.0}, "kept_back_bonds": {"to": "Ge", "length_Å": [2.506, 2.456], "ICOHP_eV": [-4.8, -5.15], "ICOBI": [0.898, 0.894]}}], "broken_back_bonds_in_the_cell": 1, "held_by_hydrogen_bonds_alone": {"HF": 3}}, "levels_eV": {"about": "The edges are the highest filled and lowest empty levels on the mesh, from the vacuum over the top face. The whole slab's are often states of its untreated back. They are a thin slab's, which may be surface states, and aren't the bulk's ionisation energy or electron affinity.", "edges": {"r²SCAN+rVV10": {"before": {"whole_slab": [-4.97, -4.65]}, "after": {"whole_slab": [-5.9, -4.4]}}, "HSE06": {"before": {"whole_slab": [-5.07, -4.41]}, "after": {"whole_slab": [-6.12, -4.27]}}}, "rise_of_the_vacuum_level_over_the_held_atoms'_potential": {"r²SCAN+rVV10": 0.82, "RPBE": 0.89, "rev-vdW-DF2": 0.93, "HSE06": 0.93}}, "other_structures": {"others_that_r²SCAN+rVV10_relaxed_to_within_0.01_to_0.2_eV_a_cell": 4, "some_with_other_sites_or_bonds (which needn't be the next lowest)": [{"r²SCAN+rVV10_energy_above_this_one_eV_a_cell": 0.03, "added_atoms": "8 F bonded to 2 Ge; 8 H bonded to 1 Ge. Broken bonds of the surface's own: 4."}, {"r²SCAN+rVV10_energy_above_this_one_eV_a_cell": 0.34, "added_atoms": "4 F bonded to 1 Ge; 4 F bonded to 1 H; 4 H bonded to 1 F; 4 H bonded to 1 Ge. Broken bonds of the surface's own: 0."}]}, "structure": {"about": "Relaxed in r²SCAN+rVV10, in Cartesian Å, and without its 48 deepest atoms.", "cell": [[11.313, 0.0, 0.0], [0.0, 11.313, 0.0], [0.0, 0.0, 29.0]], "added": ["F 2.80 5.96 14.51", "H 3.59 6.51 14.50", "F 4.98 7.10 14.37", "H 5.40 6.50 13.74", "H 2.50 5.49 13.12", "F 2.82 8.44 13.01", "F 5.98 5.41 12.90", "H 11.07 5.82 12.78", "H 2.98 2.63 12.77", "H 5.56 0.14 12.73", "H 8.57 8.38 12.71", "H 8.34 2.97 12.71", "F 10.57 0.72 12.48", "F 2.32 5.19 12.22", "F 1.16 10.13 11.98", "F 4.32 7.12 11.35"], "others": ["Ge 3.39 2.29 11.34", "Ge 10.74 6.18 11.34", "Ge 5.16 0.54 11.31", "Ge 2.99 8.32 11.30", "Ge 8.99 7.95 11.30", "Ge 8.01 3.30 11.25", "Ge 0.06 11.24 11.15", "Ge 6.25 5.07 11.14", "Ge 1.30 7.07 10.05", "Ge 4.23 10.01 10.03", "Ge 4.29 4.14 10.03", "Ge 9.83 4.34 10.01", "Ge 6.99 1.48 9.99", "Ge 7.16 7.02 9.98", "Ge 1.53 1.46 9.98", "Ge 9.85 9.79 9.95", "Ge 2.80 5.62 8.72", "Ge 5.67 8.51 8.69", "Ge 0.01 2.89 8.67", "Ge 8.43 11.31 8.65", "Ge 0.05 8.51 8.51", "Ge 2.80 11.28 8.51", "Ge 5.65 2.83 8.46", "Ge 8.50 5.66 8.45"]}, "run_times": ["r²SCAN+rVV10 relaxation of the starting surface in our DFT code, with other functionals' single points (72 atoms): 644 s on 16 vCPUs (AMD EPYC).", "r²SCAN+rVV10 relaxations of a gas in our DFT code, with other functionals' single points, 4 runs (1 to 5 atoms): 71 to 1,851 s each on 8 vCPUs (AMD EPYC).", "r²SCAN+rVV10 relaxations with the treatment undone, in our DFT code (72 atoms): 192 s on 16 vCPUs (Intel Xeon).", "r²SCAN+rVV10 relaxations of the surfaces that products leave behind, in our DFT code, with other functionals' single points (71 atoms): 2,861 s on 16 vCPUs (AMD EPYC).", "HSE06 single points in our DFT code, from r²SCAN+rVV10's states, 2 runs (71 to 88 atoms): 130 to 132 s each on one H200.", "basin hopping on the learned potentials PET-MAD-XS and PET-MAD-S (1.6), 2 runs (88 atoms): 2,223 to 3,433 s each on 16 vCPUs (AMD EPYC).", "random changes to structures, with no calculation, 2 runs: 6 s each on 4 vCPUs (AMD EPYC).", "relaxations with a learned potential, and not DFT, 5 runs (88 atoms): 1 to 38 s each on one shared H100.", "r²SCAN+rVV10 relaxations of a coverage's candidates in our DFT code, with other functionals' single points (88 atoms): 6,929 s on 16 vCPUs (AMD EPYC).", "r²SCAN+rVV10 relaxations of the surfaces that products leave behind, in our DFT code, with other functionals' single points (83 atoms): 2,948 s on 32 vCPUs (AMD EPYC)."]}